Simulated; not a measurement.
{"material": "amorphous Y₀.₆Ga₀.₄O₁.₅ on Ge", "family": "amorphous insulators on silicon, germanium and other cubic channels", "design": {"channel": "Ge", "host": "Y", "guest": "Ga", "share": 0.4, "nitrogen": 0}, "what": "one cell of amorphous Y₀.₆Ga₀.₄O₁.₅", "formula": "Ga17Y25O63", "method": "Quenched from the melt with the learned potential PET-MAD, which also gave the vibrations, and relaxed with its cell in r²SCAN (our DFT code). The gap with vibrations is from one snapshot, so its difference from the gap at rest is noisy. A gap is at Γ. It passes over one filled level for every 20 anions, and up to as many empty ones that are spread over fewer than ten atoms. The optical permittivity is from r²SCAN in VASP.", "check_against_measurements": {"summary": "This method failed its check, against internal photoemission from one group on 12 channels and photoemission from seven groups on silicon. Between channels, a change in the insulator's conduction edge over the channel's valence edge was 0.68 eV off (root mean square), where 0.5 was allowed and predicting no change gives 0.70. A change of insulator was 0.69 eV off for electrons, against 0.64, and 0.87 for holes, against 0.92. Without silica, both were about twice as far off as predicting no change. Against internal photoemission, the conduction edges of insulators other than silica lay 0.5 eV too low on silicon, on average, and 0.5 eV too high on germanium. Barriers for holes were 0.7 eV too high on average, and Al₂O₃'s and HfO₂'s on silicon 0.9 to 2.3 eV too high. Nine of the alloy channels weren't compared, SiGe among them. The channel's gap, which the barrier for electrons subtracts, is unchecked, as are the density, the permittivity and the bonds.", "properties": {}}, "caveats": ["By our own rule, a cell is partly crystallised if its cations' strongest Bragg peak is over half a perfect crystal's. Glassy ones have 0.15 to 0.4 of it, and some lie between.", "The hybrid's gaps of these glasses can miss those of real films by about 2 eV either way. Silica's is 9.9 eV against a measured 8.9 (Afanas'ev and Stesmans, 2000)."], "quench_ps": 13.8, "partly_crystallised": false, "density_g_cm3": 4.958, "optical_permittivity_zz": 3.634, "gap_ev": {"r2scan": 3.708, "hse06": 4.777, "dielectric_dependent_pbe0": 5.754, "dielectric_dependent_pbe0_with_vibrations": 5.542}, "cations": {"Ga": {"anions_around": 4.235, "median_bond_angstrom": 1.862}, "Y": {"anions_around": 6.48, "median_bond_angstrom": 2.31}}, "largest_force_left_ev_angstrom": 0.048, "structure_from_learned_potential": {"lattice_angstrom": [[11.411, 0.0, 0.0], [0.0, 11.411, 0.0], [0.0, 0.0, 11.411]], "sites_fractional": [["Y", 0.8348, 0.6561, 0.4992], ["O", 0.2461, 0.0488, 0.7794], ["Y", 0.2083, 0.7917, 0.1765], ["Y", 0.3412, 0.6564, 0.6691], ["Ga", 0.6964, 0.8598, 0.4265], ["Y", 0.3818, 0.2838, 0.3787], ["O", 0.7517, 0.3843, 0.1121], ["Y", 0.1431, 0.4092, 0.2148], ["Y", 0.1268, 0.8264, 0.5386], ["O", 0.5997, 0.1185, 0.9544], ["Y", 0.0032, 0.42, 0.9548], ["O", 0.5714, 0.7032, 0.0128], ["O", 0.3131, 0.2033, 0.0109], ["O", 0.9773, 0.5146, 0.1219], ["O", 0.686, 0.8584, 0.8742], ["O", 0.9614, 0.115, 0.7236], ["O", 0.2301, 0.1987, 0.2735], ["Ga", 0.9327, 0.2654, 0.7591], ["O", 0.7117, 0.5663, 0.8625], ["O", 0.3149, 0.2747, 0.5614], ["Y", 0.614, 0.7425, 0.1984], ["Y", 0.1409, 0.1556, 0.901], ["O", 0.9474, 0.0284, 0.2249], ["Ga", 0.8776, 0.4234, 0.2029], ["Ga", 0.9976, 0.0551, 0.5779], ["O", 0.3342, 0.8675, 0.5883], ["Y", 0.5684, 0.0532, 0.2739], ["O", 0.731, 0.1627, 0.2094], ["O", 0.638, 0.9234, 0.1399], ["O", 0.5172, 0.3432, 0.9915], ["O", 0.8273, 0.4921, 0.3406], ["O", 0.891, 0.7582, 0.8434], ["Y", 0.3302, 0.0693, 0.61], ["O", 0.1549, 0.7537, 0.7307], ["Ga", 0.2818, 0.1122, 0.1425], ["O", 0.7164, 0.52, 0.5596], ["Y", 0.385, 0.7872, 0.4165], ["Y", 0.6184, 0.5041, 0.0233], ["Ga", 0.4835, 0.2012, 0.0647], ["O", 0.7306, 0.0151, 0.4075], ["O", 0.8317, 0.3293, 0.8673], ["O", 0.0223, 0.8159, 0.1183], ["Ga", 0.4224, 0.7105, 0.9626], ["Ga", 0.9936, 0.9701, 0.0728], ["O", 0.145, 0.613, 0.2445], ["Ga", 0.8368, 0.1072, 0.3192], ["O", 0.1741, 0.395, 0.0307], ["O", 0.4771, 0.6608, 0.5304], ["Ga", 0.3881, 0.3636, 0.6713], ["O", 0.9898, 0.219, 0.0044], ["O", 0.5216, 0.4054, 0.4302], ["O", 0.3938, 0.7081, 0.235], ["O", 0.9099, 0.3674, 0.6377], ["Y", 0.6495, 0.3598, 0.2941], ["Y", 0.872, 0.9464, 0.7915], ["O", 0.1499, 0.0337, 0.5241], ["O", 0.4026, 0.2603, 0.7954], ["O", 0.5122, 0.4678, 0.6799], ["Y", 0.0958, 0.4591, 0.6592], ["Y", 0.5869, 0.8703, 0.7064], ["Y", 0.8057, 0.2054, 0.0301], ["O", 0.2142, 0.8769, 0.3521], ["O", 0.0514, 0.5452, 0.8292], ["O", 0.4812, 0.1158, 0.4491], ["Y", 0.1123, 0.0525, 0.3265], ["Ga", 0.6754, 0.968, 0.9959], ["O", 0.0882, 0.3109, 0.7946], ["O", 0.298, 0.7988, 0.0086], ["O", 0.5084, 0.2474, 0.2255], ["O", 0.7686, 0.7504, 0.3295], ["O", 0.6443, 0.2514, 0.7118], ["Y", 0.9131, 0.3408, 0.4462], ["O", 0.727, 0.0013, 0.6795], ["Ga", 0.0076, 0.6836, 0.7659], ["Ga", 0.1184, 0.6014, 0.4037], ["O", 0.9549, 0.1352, 0.4413], ["Ga", 0.5579, 0.5233, 0.531], ["O", 0.002, 0.7169, 0.4033], ["Ga", 0.5393, 0.1715, 0.8046], ["O", 0.5489, 0.8657, 0.3563], ["O", 0.1662, 0.0023, 0.1354], ["O", 0.7429, 0.2529, 0.4307], ["Y", 0.926, 0.6889, 0.2108], ["O", 0.5017, 0.0464, 0.7038], ["O", 0.5708, 0.5359, 0.2097], ["Y", 0.65, 0.132, 0.5589], ["O", 0.0595, 0.9727, 0.9194], ["O", 0.9663, 0.902, 0.6178], ["O", 0.0847, 0.4495, 0.4494], ["O", 0.9801, 0.6214, 0.6196], ["Y", 0.7165, 0.4288, 0.7275], ["O", 0.4301, 0.0537, 0.1381], ["O", 0.777, 0.6799, 0.0858], ["Ga", 0.4072, 0.5519, 0.1949], ["O", 0.2311, 0.6583, 0.5045], ["O", 0.3251, 0.4359, 0.2636], ["Ga", 0.753, 0.7103, 0.9276], ["O", 0.3961, 0.5544, 0.0219], ["O", 0.7013, 0.7869, 0.568], ["O", 0.2818, 0.4766, 0.7345], ["Y", 0.3325, 0.393, 0.9309], ["O", 0.9717, 0.3059, 0.2608], ["O", 0.4224, 0.7617, 0.8064], ["Y", 0.2248, 0.8803, 0.8522], ["O", 0.834, 0.0141, 0.9857]]}, "structure_after_r2scan": {"lattice_angstrom": [[11.376, 0.174, 0.092], [0.174, 11.408, 0.109], [0.092, 0.109, 11.401]], "sites_fractional": [["Y", 0.8357, 0.6492, 0.4979], ["O", 0.2476, 0.0504, 0.7785], ["Y", 0.2075, 0.7978, 0.1749], ["Y", 0.3459, 0.6522, 0.6671], ["Ga", 0.6962, 0.8569, 0.4258], ["Y", 0.3793, 0.2856, 0.3811], ["O", 0.7573, 0.3866, 0.1111], ["Y", 0.1428, 0.4128, 0.2147], ["Y", 0.1262, 0.8247, 0.5366], ["O", 0.5981, 0.1166, 0.9535], ["Y", 0.0, 0.4161, 0.9573], ["O", 0.5698, 0.7046, 0.0153], ["O", 0.3194, 0.2066, 0.0138], ["O", 0.9797, 0.5165, 0.1214], ["O", 0.6865, 0.86, 0.877], ["O", 0.9506, 0.1154, 0.7204], ["O", 0.2316, 0.2013, 0.2771], ["Ga", 0.9346, 0.265, 0.7605], ["O", 0.7117, 0.569, 0.8607], ["O", 0.3121, 0.2772, 0.5656], ["Y", 0.6144, 0.7413, 0.1991], ["Y", 0.1495, 0.1544, 0.9088], ["O", 0.945, 0.0371, 0.2241], ["Ga", 0.8785, 0.4274, 0.2037], ["Ga", 0.9976, 0.0561, 0.579], ["O", 0.3305, 0.8647, 0.5883], ["Y", 0.5684, 0.052, 0.2755], ["O", 0.7254, 0.1645, 0.2084], ["O", 0.6432, 0.9221, 0.1434], ["O", 0.5225, 0.3458, 0.9926], ["O", 0.8265, 0.4933, 0.3416], ["O", 0.8932, 0.7582, 0.8449], ["Y", 0.3285, 0.0679, 0.6065], ["O", 0.1561, 0.747, 0.7299], ["Ga", 0.2853, 0.1156, 0.1467], ["O", 0.7173, 0.513, 0.5593], ["Y", 0.3837, 0.7882, 0.4148], ["Y", 0.6186, 0.5058, 0.0237], ["Ga", 0.4855, 0.2019, 0.0643], ["O", 0.7289, 0.0123, 0.4078], ["O", 0.8297, 0.3286, 0.8681], ["O", 0.0213, 0.8233, 0.1208], ["Ga", 0.4222, 0.7123, 0.9614], ["Ga", 0.9915, 0.9779, 0.0724], ["O", 0.1445, 0.6173, 0.2416], ["Ga", 0.8318, 0.1122, 0.323], ["O", 0.173, 0.3916, 0.03], ["O", 0.4786, 0.6569, 0.5221], ["Ga", 0.3869, 0.3627, 0.6727], ["O", 0.989, 0.2142, 0.0066], ["O", 0.5233, 0.3978, 0.4323], ["O", 0.3931, 0.7116, 0.2334], ["O", 0.9116, 0.3684, 0.6376], ["Y", 0.6476, 0.3545, 0.2883], ["Y", 0.8714, 0.9473, 0.7928], ["O", 0.1504, 0.036, 0.5227], ["O", 0.4037, 0.2622, 0.8], ["O", 0.507, 0.4697, 0.6785], ["Y", 0.0965, 0.4557, 0.6584], ["Y", 0.5893, 0.8681, 0.7088], ["Y", 0.8045, 0.2052, 0.0305], ["O", 0.2108, 0.8799, 0.3503], ["O", 0.0461, 0.5385, 0.8279], ["O", 0.4804, 0.1158, 0.4509], ["Y", 0.1087, 0.0589, 0.3251], ["Ga", 0.6761, 0.9678, 0.9982], ["O", 0.0883, 0.3049, 0.7962], ["O", 0.2946, 0.8028, 0.0035], ["O", 0.5042, 0.2474, 0.2253], ["O", 0.7684, 0.7466, 0.329], ["O", 0.6435, 0.2499, 0.7101], ["Y", 0.9129, 0.3417, 0.4468], ["O", 0.7262, 0.9974, 0.6781], ["Ga", 0.0088, 0.6808, 0.7645], ["Ga", 0.1212, 0.602, 0.4029], ["O", 0.953, 0.1349, 0.4415], ["Ga", 0.5595, 0.5174, 0.5269], ["O", 0.0009, 0.7178, 0.4027], ["Ga", 0.5387, 0.1676, 0.8029], ["O", 0.5483, 0.8647, 0.3572], ["O", 0.1669, 0.0124, 0.1328], ["O", 0.7468, 0.2479, 0.4243], ["Y", 0.9288, 0.6914, 0.2104], ["O", 0.5008, 0.0456, 0.7027], ["O", 0.5699, 0.5338, 0.2105], ["Y", 0.6493, 0.1306, 0.5587], ["O", 0.0619, 0.9757, 0.9194], ["O", 0.9715, 0.903, 0.6237], ["O", 0.0839, 0.4505, 0.4486], ["O", 0.9817, 0.6211, 0.6189], ["Y", 0.7129, 0.4268, 0.7305], ["O", 0.4332, 0.0519, 0.1414], ["O", 0.7783, 0.6782, 0.0862], ["Ga", 0.406, 0.5551, 0.1961], ["O", 0.2335, 0.6559, 0.5017], ["O", 0.3241, 0.4392, 0.2645], ["Ga", 0.7552, 0.7094, 0.9281], ["O", 0.3957, 0.5564, 0.0233], ["O", 0.7021, 0.7829, 0.5685], ["O", 0.2791, 0.4766, 0.7368], ["Y", 0.3342, 0.3973, 0.9327], ["O", 0.9764, 0.3091, 0.2622], ["O", 0.4262, 0.7565, 0.8026], ["Y", 0.2216, 0.8787, 0.844], ["O", 0.8334, 0.0148, 0.9855]]}, "run_times": ["r²SCAN and HSE06 on the channel's crystal in our DFT code (8 atoms): 44 s on 16 vCPUs (Intel Xeon).", "melt, quench and vibrations of the glass with PET-MAD, 6 runs (105 atoms): 2,072 to 2,583 s each on 4 vCPUs (AMD EPYC).", "r²SCAN relaxation of the glass in our DFT code, 6 runs (105 atoms): 153 to 570 s each on 16 vCPUs (AMD EPYC, Intel Xeon).", "levels of the glass in our DFT code, once with HSE06 and twice with dielectric-dependent PBE0, 6 runs (105 atoms): 259 to 563 s each on 16 vCPUs (AMD EPYC, Intel Xeon).", "melt and quench of the insulator on the channel with PET-MAD, 10 runs (234 atoms): 1,064 to 2,291 s each on 16 vCPUs (AMD EPYC).", "r²SCAN relaxation of the stack in our DFT code, 10 runs (234 atoms): 254 to 407 s each on 16 vCPUs (AMD EPYC, Intel Xeon)."]}